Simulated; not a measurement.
{"material": "Mo₀.₂₅W₀.₇₅S₂ on WTeS", "family": "stacked monolayers of transition-metal dichalcogenides", "design": {"first": "WTeS", "second": "Mo0.25W0.75S2"}, "what": "The band offsets of one monolayer on another. The barrier for an electron is the second sheet's conduction edge less the first's, and for a hole the first's valence edge less the second's. Where a sheet's two faces are of different elements, the one named last faces the other sheet. A polar sheet's free structure may be given either way up. No sheet's stability was tested. Structures are Cartesian, in Å.", "method": "Each free sheet is relaxed in r²SCAN+rVV10 within its structure type, after a rough relaxation in PBEsol. Its band edges against the vacuum are HSE06's, with r²SCAN's shift by spin–orbit coupling. A slightly strained common cell, relaxed in r²SCAN+rVV10, adds the dipole that joining makes. It stands for a twisted or incommensurate stack, on which the spacing and binding depend. The sheets' mixing of states and screening of each other are left out, as are excitons, and an alloy is one ordered cell. All is in VASP, without spin polarisation.", "check_against_measurements": {"summary": "Five measured barriers for electrons, all between dichalcogenides of Mo, W or Pt, were missed by 0.07 eV on average, and the difference between two that share a sheet by 0.13 eV, against 0.29 for predicting no change. Three are differences of excitons' energies that neglect their binding, so are probably too small (Baranowski 2017, Catanzaro 2023, Zhao 2024), one is converted from a valence offset (Li 2021, with Goryca 2019's gaps), and the only one from tunnelling spectra was missed by 0.26 eV (Zhang 2025). No polar sheet, no sheet of Zr, Hf or Pd, and no gap or binding energy was checked.", "properties": {"barrier for electrons": {"bar": "missed, with only five measured junctions and four independent changes, where it asks for six of each (their error in a change was 0.13 eV, against 0.29 for predicting none)", "least_change_taken_as_resolved": "0.3 eV"}}, "failed": {"barrier for holes": "an error in a change of 1.12 eV, against a bar of 0.35 and 1.07 for predicting no change, mostly through three doubtful measurements among nine"}}, "caution": "Some of these results are doubtful; see the notes after them.", "first": {"name": "WTeS", "formula": "WTeS", "structure_type": "trigonal prisms, like MoS₂", "edges_against_the_facing_vacuum_eV": {"r2SCAN": {"valence": -5.868, "conduction": -4.512}, "HSE06": {"valence": -6.12, "conduction": -4.383}, "HSE06_with_spin_orbit_shift": {"valence": -6.078, "conduction": -4.428}}, "edges_in_this_cell's_zone": ["0.06 Å⁻¹ from Γ", "K"], "gap_eV": 1.649, "least_direct_gap_eV": 1.746, "vacuum_rise_from_far_to_facing_side_eV": 1.481, "before_relaxing": {"symbols": ["S", "W", "Te"], "cell": [[3.1702, 0.0, 0.0], [-1.5851, 2.745474, 0.0], [0.0, 0.0, 17.635568]], "positions": [[0.0, 1.830316, 7.0], [0.0, 0.0, 8.583144], [0.0, 1.830316, 10.635568]]}, "relaxed": {"symbols": ["S", "W", "Te"], "cell": [[3.349885, 0.0, 0.0], [-1.674943, 2.901086, 0.0], [0.0, 0.0, 17.371237]], "positions": [[-0.0, 1.934057, 7.0], [-0.0, 0.0, 8.476005], [-0.0, 1.934057, 10.371237]]}}, "second": {"name": "Mo0.25W0.75S2", "formula": "MoW3S8", "structure_type": "trigonal prisms, with the metals ordered in a 2×2 cell", "edges_against_the_facing_vacuum_eV": {"r2SCAN": {"valence": -5.96, "conduction": -4.065}, "HSE06": {"valence": -6.17, "conduction": -3.912}, "HSE06_with_spin_orbit_shift": {"valence": -5.996, "conduction": -3.948}}, "edges_in_this_cell's_zone": ["K", "K"], "gap_eV": 2.048, "least_direct_gap_eV": 2.048, "vacuum_rise_from_far_to_facing_side_eV": -0.0, "before_relaxing": {"symbols": ["S", "Mo", "S", "S", "W", "S", "S", "W", "S", "S", "W", "S"], "cell": [[6.3142, 0.0, 0.0], [-3.1571, 5.468258, 0.0], [0.0, 0.0, 17.153204]], "positions": [[-0.0, 1.822753, 7.0], [0.0, 0.0, 8.576602], [-0.0, 1.822753, 10.153204], [-1.57855, 4.556881, 7.0], [-1.57855, 2.734129, 8.576602], [-1.57855, 4.556881, 10.153204], [3.1571, 1.822753, 7.0], [3.1571, 0.0, 8.576602], [3.1571, 1.822753, 10.153204], [1.57855, 4.556881, 7.0], [1.57855, 2.734129, 8.576602], [1.57855, 4.556881, 10.153204]]}, "relaxed": {"symbols": ["S", "Mo", "S", "S", "W", "S", "S", "W", "S", "S", "W", "S"], "cell": [[6.348721, 0.0, 0.0], [-3.17436, 5.498154, 0.0], [0.0, 0.0, 17.122658]], "positions": [[-0.0, 1.835131, 7.0], [-0.0, 0.0, 8.561329], [-0.0, 1.835131, 10.122658], [-1.58509, 4.580588, 7.0], [-1.58176, 2.752206, 8.561329], [-1.58509, 4.580588, 10.122658], [3.17436, 1.832718, 7.002283], [-0.0, 5.491895, 8.561329], [3.17436, 1.832718, 10.120376], [1.58509, 4.580588, 7.0], [1.58176, 2.752206, 8.561329], [1.58509, 4.580588, 10.122658]]}}, "alignment": "type II, with electrons in WTeS and holes in Mo₀.₂₅W₀.₇₅S₂, 1.60 eV apart", "barriers_from_first_into_second_eV": {"electron": 0.447, "hole": -0.049}, "stack": {"principal_strains": [[0.026, 0.026], [-0.0241, -0.0241]], "spacing_A": 3.386, "rigid_binding_meV_per_A2": 17.99, "rise_of_second_sheet_by_the_dipole_eV": -0.033, "before_relaxing": {"symbols": ["S", "W", "Te", "S", "W", "Te", "S", "W", "Te", "S", "W", "Te", "S", "W", "Te", "S", "W", "Te", "S", "W", "Te", "S", "W", "Te", "S", "W", "Te", "S", "W", "Te", "S", "W", "Te", "S", "W", "Te", "S", "W", "Te", "S", "Mo", "S", "S", "W", "S", "S", "W", "S", "S", "W", "S", "S", "Mo", "S", "S", "W", "S", "S", "W", "S", "S", "W", "S", "S", "Mo", "S", "S", "W", "S", "S", "W", "S", "S", "W", "S", "S", "Mo", "S", "S", "W", "S", "S", "W", "S", "S", "W", "S"], "cell": [[12.391682, 0.0, 0.0], [-6.195842, 10.731511, 0.0], [0.0, 0.0, 23.895895]], "positions": [[-1.429811, 8.530175, 10.371237], [-2.85962, 9.90601, 8.895232], [-1.429811, 8.530175, 7.0], [1.906411, 7.704674, 10.371237], [0.476602, 9.080509, 8.895232], [1.906411, 7.704674, 7.0], [5.242633, 6.879174, 10.371237], [3.812824, 8.255008, 8.895232], [5.242633, 6.879174, 7.0], [8.578856, 6.053673, 10.371237], [7.149046, 7.429508, 8.895232], [8.578856, 6.053673, 7.0], [-0.476604, 5.228172, 10.371237], [-1.906413, 6.604007, 8.895232], [-0.476604, 5.228172, 7.0], [2.859618, 4.402671, 10.371237], [1.429809, 5.778506, 8.895232], [2.859618, 4.402671, 7.0], [6.19584, 3.57717, 10.371237], [4.766031, 4.953005, 8.895232], [6.19584, 3.57717, 7.0], [9.532062, 2.751669, 10.371237], [8.102253, 4.127504, 8.895232], [9.532062, 2.751669, 7.0], [0.476602, 1.926169, 10.371237], [-0.953207, 3.302003, 8.895232], [0.476602, 1.926169, 7.0], [3.812825, 1.100668, 10.371237], [2.383015, 2.476503, 8.895232], [3.812825, 1.100668, 7.0], [7.149047, 0.275167, 10.371237], [5.719238, 1.651002, 8.895232], [7.149047, 0.275167, 7.0], [4.289427, 10.181177, 10.371237], [9.05546, 0.825501, 8.895232], [4.289427, 10.181177, 7.0], [-4.766033, 9.355676, 10.371237], [0.0, 0.0, 8.895232], [-4.766033, 9.355676, 7.0], [-1.236921, 4.640286, 16.895895], [-2.787921, 5.535755, 15.334566], [-1.236921, 4.640286, 13.773237], [1.85692, 4.640286, 16.895895], [0.309999, 5.529648, 15.334566], [1.85692, 4.640286, 13.773237], [9.603762, 1.958586, 16.893612], [1.85367, 2.855932, 15.334566], [9.603762, 1.958586, 13.775519], [0.31, 1.960941, 16.895895], [-1.233671, 2.855932, 15.334566], [0.31, 1.960941, 13.773237], [4.95892, 4.640286, 16.895895], [3.40792, 5.535755, 15.334566], [4.95892, 4.640286, 13.773237], [8.052761, 4.640286, 16.895895], [6.50584, 5.529648, 15.334566], [8.052761, 4.640286, 13.773237], [3.407921, 1.958586, 16.893612], [8.049511, 2.855932, 15.334566], [3.407921, 1.958586, 13.775519], [6.505841, 1.960941, 16.895895], [4.96217, 2.855932, 15.334566], [6.505841, 1.960941, 13.773237], [-4.334843, 10.006041, 16.895895], [0.31, 0.17, 15.334566], [-4.334843, 10.006041, 13.773237], [-1.241001, 10.006041, 16.895895], [-2.787922, 10.895403, 15.334566], [-1.241001, 10.006041, 13.773237], [6.50584, 7.324341, 16.893612], [-1.244251, 8.221688, 15.334566], [6.50584, 7.324341, 13.775519], [-2.787921, 7.326696, 16.895895], [-4.331592, 8.221688, 15.334566], [-2.787921, 7.326696, 13.773237], [1.860998, 10.006041, 16.895895], [6.505841, 0.17, 15.334566], [1.860998, 10.006041, 13.773237], [4.95484, 10.006041, 16.895895], [3.407919, 10.895403, 15.334566], [4.95484, 10.006041, 13.773237], [0.309999, 7.324341, 16.893612], [4.95159, 8.221688, 15.334566], [0.309999, 7.324341, 13.775519], [3.40792, 7.326696, 16.895895], [1.864249, 8.221688, 15.334566], [3.40792, 7.326696, 13.773237]]}, "relaxed": {"symbols": ["S", "W", "Te", "S", "W", "Te", "S", "W", "Te", "S", "W", "Te", "S", "W", "Te", "S", "W", "Te", "S", "W", "Te", "S", "W", "Te", "S", "W", "Te", "S", "W", "Te", "S", "W", "Te", "S", "W", "Te", "S", "W", "Te", "S", "Mo", "S", "S", "W", "S", "S", "W", "S", "S", "W", "S", "S", "Mo", "S", "S", "W", "S", "S", "W", "S", "S", "W", "S", "S", "Mo", "S", "S", "W", "S", "S", "W", "S", "S", "W", "S", "S", "Mo", "S", "S", "W", "S", "S", "W", "S", "S", "W", "S"], "cell": [[12.391682, 0.0, 0.0], [-6.195842, 10.731511, 0.0], [0.0, 0.0, 23.874149]], "positions": [[-1.429547, 8.528468, 10.312578], [-2.860171, 9.905159, 8.862573], [-1.430371, 8.529934, 7.001977], [1.905869, 7.70466, 10.312284], [0.476178, 9.08092, 8.863784], [1.905719, 7.704278, 7.001882], [5.240743, 6.877753, 10.310417], [3.81199, 8.253956, 8.862371], [5.242057, 6.879003, 7.000787], [8.576641, 6.053315, 10.311839], [7.147965, 7.428347, 8.861521], [8.578214, 6.053456, 7.00104], [-0.473937, 5.230891, 10.308448], [-1.907867, 6.60408, 8.863059], [-0.477297, 5.227952, 7.001351], [2.864621, 4.401459, 10.308862], [1.430569, 5.77807, 8.862751], [2.85901, 4.402295, 7.000785], [6.195783, 3.577649, 10.31212], [4.766178, 4.952701, 8.86173], [6.195255, 3.576893, 7.001465], [9.530149, 2.756206, 10.305623], [8.101251, 4.12834, 8.86169], [9.53154, 2.751316, 7.000407], [0.477841, 1.925105, 10.300796], [-0.954044, 3.302635, 8.861609], [0.475935, 1.926137, 7.0], [3.813714, 1.096909, 10.307467], [2.383717, 2.476195, 8.861258], [3.812041, 1.100443, 7.000713], [7.146371, 0.277566, 10.311786], [5.719025, 1.650904, 8.862358], [7.148465, 0.274978, 7.001333], [4.284456, 10.182775, 10.3056], [9.053676, 0.825889, 8.861865], [4.288599, 10.180819, 7.000527], [-4.770006, 9.350915, 10.3064], [-0.001448, -0.001278, 8.86137], [-4.766526, 9.355378, 7.000549], [-1.239644, 4.642216, 16.871769], [-2.789055, 5.535965, 15.282189], [-1.242044, 4.638878, 13.696298], [1.858588, 4.642656, 16.872003], [0.30915, 5.530981, 15.282326], [1.854695, 4.642763, 13.695038], [9.602999, 1.958439, 16.870466], [1.855083, 2.857044, 15.284843], [9.605447, 1.953323, 13.699619], [0.310034, 1.959488, 16.874149], [-1.235565, 2.85469, 15.285507], [0.309108, 1.958587, 13.704458], [4.957118, 4.641931, 16.869946], [3.40753, 5.536159, 15.281775], [4.956052, 4.642965, 13.689944], [8.05425, 4.641625, 16.870409], [6.506915, 5.530647, 15.279947], [8.055395, 4.639224, 13.690315], [3.408741, 1.959553, 16.869941], [8.051177, 2.854949, 15.281317], [3.406361, 1.962789, 13.69774], [6.505895, 1.959117, 16.870083], [4.962044, 2.856273, 15.280678], [6.506827, 1.957382, 13.690436], [-4.335753, 10.007225, 16.872395], [0.31121, 0.17005, 15.287612], [-4.333636, 10.011874, 13.698264], [-1.238476, 10.007456, 16.870626], [3.410088, 0.166603, 15.283172], [-1.237275, 10.009909, 13.690226], [6.506436, 7.3242, 16.868609], [-1.242223, 8.222227, 15.28019], [6.509903, 7.325928, 13.693407], [-2.787609, 7.325078, 16.870174], [-4.331042, 8.221694, 15.281628], [-2.786376, 7.325738, 13.690418], [1.858713, 10.00671, 16.870534], [6.506708, 0.169886, 15.281484], [1.862376, 10.004672, 13.691557], [4.956744, 10.006545, 16.873069], [9.605151, 0.163, 15.283883], [4.96251, 10.006415, 13.699197], [0.309711, 7.325069, 16.868144], [4.954763, 8.22033, 15.282052], [0.309007, 7.323928, 13.691264], [3.407863, 7.324662, 16.870318], [1.863819, 8.220056, 15.280417], [3.409822, 7.324108, 13.690896]]}}, "notes_on_the_results": {"warnings": ["One barrier is too near zero for this method to settle the type of alignment."]}, "run_times": ["r²SCAN+rVV10 relaxation of a free sheet in VASP, on 10×10 k-points (3 atoms): 247 s on 16 vCPUs (Intel Xeon).", "r²SCAN and HSE06 bands of a free sheet in VASP, on 18×18 k-points (3 atoms): 421 s on 16 vCPUs (AMD EPYC).", "r²SCAN bands of a free sheet with spin–orbit coupling in VASP, on 36×36 k-points (3 atoms): 406 s on 16 vCPUs (Intel Xeon).", "r²SCAN+rVV10 relaxation of a free sheet in VASP, on 5×5 k-points (12 atoms): 1,694 s on 16 vCPUs (AMD EPYC).", "r²SCAN and HSE06 bands of a free sheet in VASP, on 6×6 k-points (12 atoms): 238 s on 60 vCPUs (Intel Xeon).", "r²SCAN bands of a free sheet with spin–orbit coupling in VASP, on 6×6 k-points (12 atoms): 165 s on 60 vCPUs (Intel Xeon).", "r²SCAN+rVV10 search for the stack's spacing in VASP, on 2×2 k-points (87 atoms): 1,081 s on 60 vCPUs (Intel Xeon).", "r²SCAN+rVV10 relaxation of the stack in VASP, on 2×2 k-points (87 atoms): 1,756 s on 60 vCPUs (Intel Xeon).", "r²SCAN+rVV10 energy and dipole of the stack in VASP, on 2×2 k-points (87 atoms): 1,382 s on 60 vCPUs (AMD EPYC).", "r²SCAN+rVV10 energy and dipole of the stack's lower sheet in VASP, on 2×2 k-points (39 atoms): 526 s on 60 vCPUs (Intel Xeon).", "r²SCAN+rVV10 energy and dipole of the stack's upper sheet in VASP, on 2×2 k-points (48 atoms): 5,896 s on 60 vCPUs (AMD EPYC)."]}